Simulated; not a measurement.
{"fragment": "CHCC", "formula": "C3H", "covered_by": "O*, 6 in the cell, or 6.6 a nm²", "face": "CoAl(110)", "about": "Part of a network of reactions for the thermal atomic layer deposition of CoAl on itself. The slab was cut from the crystal at rev-vdW-DF2's lattice (a = 2.839 Å), and is 6.2 Å thick, with its lowest 50% of atoms held and Al and Co outermost. It's the face that NiAl and RhAl have lowest in rev-vdW-DF2, and its surface energy is 5% above that of CoAl's own lowest, (210), at the middle of the film's range of chemical potentials. In rev-vdW-DF2's tests of this slab with Cl, CO and an adatom, a finer k-mesh than the energies' moved an energy of adsorption by up to 0.02 eV (0.8%), a wider cell (where the site was the same) by 0.006 eV (0.3%), and more held layers by 0.04 eV (1.9%), where the percentages are of those energies' mean size. The clean slab has no moment in rev-vdW-DF2, but r²SCAN+rVV10 has a magnetic state that is 41 meV an atom lower, which isn't used.", "method": "Plane-wave PAW DFT in our DFT code. rev-vdW-DF2 made the structures and vibrations, from starts that learned potentials proposed, and r²SCAN+rVV10, optB88-vdW and RPBE are single points on those structures. optB88-vdW is close kin to rev-vdW-DF2, so their agreement shows little. RPBE has no dispersion, so it binds large fragments too weakly, to the slab and to each other. A star marks what is adsorbed. Energies are electronic, with no zero-point energy unless they say so. PET-MAD ran with D3 dispersion. The slab is Al32Co32, with its lowest 32 atoms held, in a cell of 0.91 nm² by 22.5 Å, with a dipole correction. Its k-mesh is 2×2 shifted for structures and 3×3 shifted for energies, which are extrapolated from a Gaussian smearing of 0.2 eV. Each energy had a search for lower electronic states. rev-vdW-DF2's also tested for a magnet, and the other methods have spin only where it found one. In a bond or a structure the slab's atoms are marked (s) and the layer's (l), and z is from the slab's highest atom under the layer alone. Atoms count as bonded within 1.22 times the sum of their covalent radii plus 0.1 Å, and hollows of different stacking aren't told apart. Wavenumbers are with the slab held still, so by the reduced mass the stretch of a bond to one of its atoms is too low, by up to about half where that atom is much the lighter. The layer is held still too, so the stretch of a heavy atom's bond to one of its light atoms can be several times too low. The layer's copies are spectators, and whatever the equation names is added to them. Every structure has that same count, which stay whole on the slab but are arranged anew, and its energy is taken against the layer alone, as its own search arranged it, which needn't be the lowest way. What is added can squeeze the spectators into the rest of a small cell, which can cost more than on a wide face at this coverage. Only a metal atom that is added, bare or in a complex, may bond to spectators, and not if one of its ligands is their like. Any other bond to one counts as another species, and so as another step. Whether such a layer would form, or last at a process's temperature, isn't tested here.", "the_layer_alone_in_rev-vdW-DF2": {"copies_by_their_bonds": {"O to 2 Al and 1 Co": 6}}, "known_errors": ["Against 9 binding energies of H, O and small molecules on Ru, Rh and Ir, derived from measurements, the mean absolute error was 0.33 eV (29% of the mean size) in rev-vdW-DF2, 0.49 (43%) in r²SCAN+rVV10, 0.33 (29%) in optB88-vdW and 0.29 (25%) in RPBE. In rev-vdW-DF2, all of them were too strong. RPBE's error is mostly that of NH₃ and two alkanes, which it binds too weakly or not at all. In rev-vdW-DF2, 7 differences between them of over 0.2 eV (0.61 on average) were 25% off, and 100% had the right sign. So rev-vdW-DF2 missed our pass mark (0.2 eV and 25%, with differences under 50% off and 85% right in sign). Trends between faces are barely tested. No measured case had a halogen, a precursor or a large ligand, or was on Mo or a compound.", "That check is of clean faces. Among spectators only two values were checked, water's binding among O on Ru and CO's barrier to burning among O on Rh (with 0.44 of a layer, against the measured 0.5), and the mean absolute error was 0.18 eV (20% of the mean size) in rev-vdW-DF2, 0.33 (37%) in r²SCAN+rVV10, 0.18 (21%) in optB88-vdW and 0.27 (30%) in RPBE. These are too few for a pass.", "A lower arrangement may exist. A fragment that is no step's reactant has seldom had such a start.", "Of 161 random states and tops on covered faces, a search twice as long from another seed found one lower by over 0.1 eV for 29 (18%), by 1.12 eV at most, and only a higher one for 25. It found one for 1 of the 2 that had none.", "In 14 random cases with no spin in the narrower cells, VASP's r²SCAN+rVV10 gave the saddles' heights over their two ends within 0.008 eV of this program's on average (1.0% of their mean size), and 0.04 eV at worst."], "search": "The learned potential PET-MAD relaxed 72 starts, and then 32 changes to the lowest. Some were set aside, as it bonded to a spectator (6 starts); a spectator rose out of contact with the slab (1 start). Another learned potential relaxed the lowest again. DFT relaxed 5 of the proposed structures.", "reaction": "3 CH4(g) → CHCC* + 5.5 H2(g)", "its_energy_eV": {"covered": {"rev-vdW-DF2": 4.17, "r²SCAN+rVV10": 4.31, "optB88-vdW": 4.24, "RPBE": 5.16, "range": "0.99 eV, 22% of their mean size (0.14 eV without RPBE)", "signs": "agree"}, "clean": {"rev-vdW-DF2": 4.39, "r²SCAN+rVV10": 4.7, "optB88-vdW": 4.43, "RPBE": 5.42}}, "rise_from_the_clean_face_eV": {"rev-vdW-DF2": -0.22, "r²SCAN+rVV10": -0.39, "optB88-vdW": -0.19, "RPBE": -0.26, "range": "0.20 eV, 75% of their mean size (0.20 eV without RPBE)", "signs": "agree"}, "in_rev-vdW-DF2": {"bonded": "C to 2 Al and 2 Co; C to 2 Al and 1 Co (×2)", "bonded_on_the_clean_face": "C to 1 Al and 2 Co (×2); C to 1 Al and 1 Co", "bonds_to_the_slab_Å": {"C1–Co(s)": [1.86, 1.95], "C1–Al(s)": [2.21, 2.3], "C2–Co(s)": [1.97], "C2–Al(s)": [2.11, 2.37], "C3–Co(s)": [2.01], "C3–Al(s)": [2.15, 2.18]}, "own_bonds_Å": {"C1–C2": 1.38, "C2–C3": 1.41, "C3–H4": 1.1}, "bader_charge_e": -1.87, "bader_charges_e": {"C1": -0.78, "C2": -0.54, "C3": -0.66, "H4": 0.12}, "work_function_eV": {"the_layer_alone": 5.72, "with_it": 5.56}, "moment_of_the_cell_μB": {"the_layer_alone": 0.0, "with_it": 0.27}, "wavenumbers_cm-1": "274 298 349 385 478 533 560 737 968 1042 1393 3007", "sum_of_the_atoms_moments_without_their_signs_μB": {"about": "Some moments are opposed, so a change in the cell's moment may be one of their order.", "the_layer_alone": 4.4, "with_it": 4.6}, "to_the_nearest_spectators_Å": ["C3–O(l) 2.89", "C3–O(l) 3.28", "C1–O(l) 3.29"], "structure_Å": "C1 0.00 0.00 0.77; C2 -0.20 1.35 0.97; C3 -1.21 2.33 1.06; H4 -1.78 2.48 1.98; Al(s) -1.61 0.97 -0.56; Al(s) 1.74 -1.22 0.15; Co(s) 0.96 1.02 -0.59; Co(s) -0.62 -1.20 -0.51; Al(s) 0.21 3.32 -0.26; Co(s) -2.12 3.28 -0.45; O(l) -3.43 4.15 0.77; O(l) 1.50 4.14 0.70; O(l) 3.25 -0.52 0.76"}, "notes_on_the_results": {"doubts": ["CHCC* has a moment, but r²SCAN+rVV10 would make the whole slab a magnet. So that method ran without spin, and its energy includes rev-vdW-DF2's change with spin, of -0.04 eV.", "The layer alone has a moment, but r²SCAN+rVV10 would make the whole slab a magnet. So that method ran without spin, and its energy includes rev-vdW-DF2's change with spin, of -0.03 eV."]}, "run_times": ["a search for a fragment's layers with the learned potential PET-MAD (80 atoms): 2,320 s on 16 vCPUs (AMD EPYC).", "anneals by molecular dynamics, and relaxations with a learned potential, and not DFT (70 atoms): 84 s on one shared H100.", "relaxations with a learned potential, and not DFT, 2 runs (70 to 74 atoms): 1 s each on one shared H100.", "rev-vdW-DF2 relaxation of a slab in our DFT code, 10 runs (70 to 74 atoms): 44 to 75 s each on 16 vCPUs (AMD EPYC, Intel Xeon).", "rev-vdW-DF2 single point on a slab in our DFT code, with a search for lower electronic states, 5 runs (70 to 74 atoms): 15 to 1,040 s each on 16 vCPUs (AMD EPYC).", "a search for a fragment's poses with the learned potential PET-MAD (68 atoms): 375 s on 16 vCPUs (AMD EPYC).", "a search for a fragment's poses among spectators with the learned potential PET-MAD (74 atoms): 410 s on 16 vCPUs (Intel Xeon).", "r²SCAN+rVV10 single point on a slab in our DFT code, with a search for lower electronic states, 2 runs (70 to 74 atoms): 75 to 135 s each on 16 vCPUs (AMD EPYC).", "optB88-vdW single point on a slab in our DFT code, with a search for lower electronic states, 2 runs (70 to 74 atoms): 252 to 260 s each on 16 vCPUs (AMD EPYC).", "RPBE single point on a slab in our DFT code, with a search for lower electronic states, 2 runs (70 to 74 atoms): 266 to 432 s each on 16 vCPUs (AMD EPYC, Intel Xeon).", "rev-vdW-DF2 force constants of an adsorbate by finite differences in our DFT code (74 atoms): 768 s on 16 vCPUs (Intel Xeon)."]}